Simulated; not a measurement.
{"formula": "Tm6Co30P19", "space_group": "P-6", "property": "Bader charges", "method": {"name": "r²SCAN, with Bader's analysis of the density", "program": "our DFT code", "known_error": "In our tests on ten compounds of lanthanides with 4f in the core, our DFT code's charge on the lanthanide was 0.03 to 0.08 e higher than VASP's, and no other element's differed by more."}, "notes": ["Sites are numbered by element in the order of the structure's list, and are given only where an element's atoms differ by 0.05 e or more.", "A Bader charge is not an oxidation state: in a salt it's usually smaller, and in an alloy it also counts how the atoms share the space.", "Our own script averages the atoms' charges, and gives any maximum of the density on a bond between two like atoms of a non-metal or metalloid to those atoms.", "Electrons between the atoms, as in an electride, count as an atom's unless the density has a maximum there.", "The remaining notes are on the crystal's structure and ground state.", "Tm is calculated as trivalent, with its 4f electrons held in the core, so their moment and levels are left out. Its PAW file is pslibrary's, regenerated with an added f projector that was set by agreement with VASP.", "r²SCAN puts the magnetic metals Cr, Fe and Co too low in energy beside many of their compounds, so one that has been made can seem unstable, most of all where that element is among its competing phases.", "r²SCAN can give a metal moments that are too large, or that the real one lacks, and can choose the wrong order."], "caution": "The crystal's structure or ground state is in some doubt; see the notes after the results.", "values": {"mean_charges_e": {"Tm": 1.66, "Co": 0.1, "P": -0.68}, "charges_of_unlike_sites_e": {"Co1": 0.06, "Co2": 0.01, "Co3": 0.23, "Co4": 0.03, "Co5": 0.02, "Co6": 0.02, "Co7": 0.39, "Co8": 0.01, "Co9": 0.0, "Co10": 0.23, "P1": -0.43, "P2": -0.73, "P3": -0.71, "P4": -0.65, "P5": -0.72, "P6": -0.65, "P7": -0.72}, "mean_basin_volumes_Å3": {"Tm": 12.8, "Co": 10.3, "P": 13.7}}, "structure": {"cell": {"a": 14.493, "c": 3.558}, "sites": [["Tm", "3j", 0.0963, 0.3925, 0], ["Tm", "3k", 0.3913, 0.2954, 0.5], ["Co", "3j", 0.028, 0.157, 0], ["Co", "3j", 0.0458, 0.7747, 0], ["Co", "3j", 0.2253, 0.6525, 0], ["Co", "3j", 0.4176, 0.1518, 0], ["Co", "3j", 0.5369, 0.463, 0], ["Co", "3k", 0.0745, 0.5375, 0.5], ["Co", "3k", 0.1354, 0.1114, 0.5], ["Co", "3k", 0.1513, 0.7349, 0.5], ["Co", "3k", 0.2739, 0.0499, 0.5], ["Co", "3k", 0.5735, 0.2249, 0.5], ["P", "1a", 0, 0, 0], ["P", "3j", 0.0616, 0.6297, 0], ["P", "3j", 0.2582, 0.1368, 0], ["P", "3j", 0.5473, 0.3175, 0], ["P", "3k", 0.1209, 0.2571, 0.5], ["P", "3k", 0.2303, 0.5474, 0.5], ["P", "3k", 0.4329, 0.0617, 0.5]], "relaxed_in": "r²SCAN", "starting_structure": "a calculated one from the Materials Project"}, "ground_state": {"method": "r²SCAN", "program": "our DFT code", "energy_above_hull_meV_per_atom": 7, "magnetic_order_without_4f_moments": "ferrimagnetic", "kind_of_order_is_decided_in_this_method": false}, "notes_on_the_results": {"notes": ["The remaining notes are on the crystal's structure and ground state.", "The magnetic order is undecided, since the lowest states are too close to rank with confidence.", "In its magnetic order, a distortion shifts atoms by up to 0.01 Å, which is averaged out in the structure that is given."]}, "run_times": {"this_property": ["Our DFT code, r²SCAN single point with Bader charges (55 atoms, 224 k-points, spin-polarised): 57 min on 32 vCPUs (Intel Xeon)."]}}